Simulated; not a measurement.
{"subject": "Diffusion of Ti in place of Co, with one Co vacancy, along the Σ5 (310)[001] symmetric tilt boundary of CoSi2 (fluorite)", "series": ["Vacancies, alone or with a guest, diffusing along the Σ5 (310)[001] symmetric tilt boundary of CoSi2 (fluorite), in which the moving element changes", "Diffusion of Ti in place of Co, with one Co vacancy, along grain boundaries of CoSi2 (fluorite), in which the boundary changes"], "method": "Plane-wave PAW r²SCAN, at a cutoff of 510 eV, with no spin–orbit coupling, zero-point energy, tunnelling or entropy. The periodic cell has 174 sites and one defect, 8.4 Å from its images. Its size is fixed, as are the atoms at its second boundary, 12.4 Å away. The perfect crystal's cell has 96 sites, and meshes that are about as dense. The perfect crystal's lowest form was also relaxed in r²SCAN in a cell of 324 sites. That changes its lowest energy by -0.14 eV in r²SCAN, and the segregation energies count from there. PBEsol and RPBE take r²SCAN's change. The perfect crystal's barriers are still the smaller cell's. A learned potential proposed the defect's forms and the hops between them, some of several atoms at once, within about 4.5 Å of the boundary. An optimiser of ours then relaxed on r²SCAN's forces the forms that might be lowest, and the forms and saddles of the lowest routes, aiming at 0.03 eV/Å, on 4 k-points and with a Gaussian smearing of 0.25 eV. Those runs had no spin. It passed by those of the host's hops that the potential, corrected by the case's DFT results, put about 0.3 eV or more under their route's top. For some lesser hop it found only a path that stays under the route's top, and no saddle. Hops in which atoms pass from site to site in a ring round the cell, or that take an antisite about half its width from the rest of the defect, were left out. Each relaxed hop was traced from end to end, in steps that move no atom by more than about 1 Å, so a short one may have no points but its ends and its top. No frequencies were calculated. Each energy is a single point on 26 k-points, with a search for lower electronic states, extrapolated from a smearing of 0.15 eV. There the program solves a few k-points and interpolates to the rest, and the search's trials take a coarser mesh. The other methods are such single points on r²SCAN's deciding structures, on 26 k-points, scaled to their own volume of CoSi2: PBEsol (390 eV, lengths × 0.9993) and RPBE (390 eV, lengths × 1.0144). Lengths, charges and moments are r²SCAN's. A route is a chain of hops that carries Ti on without end, at least partly along the named direction, and its migration barrier is its highest point over that defect's lowest form. A guest and its vacancy or extra atom travel together, within about half the cell's width, so routes on which they part are left out. Of the host's atoms only Co was sent from site to site, so forms and routes with antisites weren't sought, though any that turned up count. They could raise or lower the barrier. Each migration barrier counts from the lowest state in its own cell, so where the boundary binds the mover it can have a higher one than the crystal and still carry more.", "known_errors": "In random cases without a gap, a second search, twice as hard and on another potential, changed the easiest direction's value by 0.03 eV on average (2% of the mean value), and by over 0.1 eV in 4 of 32, and the other direction's by 0.02 eV on average (1% of the mean value), and by over 0.1 eV in 3 of 32. In tests, mostly of metals' grain boundaries, a new search in a cell of about twice the area changed the easiest direction's value by 0.15 eV on average (8% of the mean value), and by over 0.1 eV in 7 of 12, and the other direction's by 0.13 eV on average (6% of the mean value), and by over 0.1 eV in 3 of 11. One ordered boundary or interface at 0 K isn't a real one, which is more disordered and has many routes. ", "lab_check": "Too few measurements could be compared to pass or fail our migration barriers in conducting compounds. The mean error of r²SCAN was 1.56 eV for 3 loosely measured activation energies of guests in films of TiN (205% of their size, with all of ours too high). Such measurements disagree widely, and a film may have open gaps between its grains.", "clean_boundary": {"method": "r²SCAN", "crystal": "fluorite", "sigma": 5, "disorientation_deg": 36.87, "energy_J_m2": 1.29, "excess_volume_A": 0.22, "roomiest_hole_radius_A": 2.49, "roomiest_hole_radius_in_the_bulk_A": 2.3, "repeat_in_coincidence_cells": 2, "found_by": "A search of 6,984 trials on interatomic potentials, ranked by the learned PET-MAD, varied the grains' slide, the boundary's number of atoms and its repeat, at the crystal's composition. r²SCAN relaxed the lowest candidates, and this is the lowest of those that ended soundly, or the simplest that ties with it. Another form lies within 3% of its energy."}, "doubts": ["At the boundary a lone Co vacancy's lowest form has antisites in r²SCAN. Those weren't sought systematically beside the guest, so the pair may be only metastable, and its values don't compare with that vacancy's.", "Some of these results are doubtful; see the notes after them."], "in_the_perfect_crystal": [{"defect": "Ti in place of Co, with one Co vacancy", "searched": {"PET-MAD": {"starts": 108, "forms": 45, "paths": 386}, "r²SCAN": {"forms": 10, "paths": 7, "further_tops_looked_at": 11}}, "forms": [{"form": "A", "Ti": {"neighbours_A": {"Si": [2.46, 2.46, 2.46, 2.47, 2.47, 2.47, 2.5, 2.63], "Co": [2.57, 2.57, 2.62, 2.64, 2.64]}, "next_atom_beyond_those_A": 4.3, "Voronoi_volume_A3": 11.3, "from_the_nearest_Co_site_A": 2.63, "Bader_charge_e": 1.25}, "emptiest_Co_site_before_it_was_emptied": {"neighbours_A": {"Si": [2.3, 2.3, 2.3, 2.3, 2.3, 2.3, 2.3, 2.3]}, "next_atom_beyond_those_A": 3.76, "Voronoi_volume_A3": 10.6}, "nearest_atom_to_that_site_now_A": 1.93, "Ti_to_that_A": 4.57, "over_the_lowest_form_eV": {"r²SCAN": 0.0}}, {"form": "B", "Ti": {"neighbours_A": {"Si": [2.42, 2.43, 2.45, 2.45, 2.46, 2.46, 2.46, 2.46], "Co": [2.58, 2.59, 2.59, 2.59]}, "next_atom_beyond_those_A": 4.38, "Voronoi_volume_A3": 11.1, "from_the_nearest_Co_site_A": 2.63, "Bader_charge_e": 1.19}, "emptiest_Co_site_before_it_was_emptied": {"neighbours_A": {"Si": [2.3, 2.3, 2.3, 2.3, 2.3, 2.3, 2.3, 2.3]}, "next_atom_beyond_those_A": 3.76, "Voronoi_volume_A3": 10.6}, "nearest_atom_to_that_site_now_A": 2.28, "Ti_to_that_A": 2.69, "over_the_lowest_form_eV": {"r²SCAN": 0.38}}, {"form": "C", "Ti": {"neighbours_A": {"Si": [2.45, 2.45, 2.49, 2.49, 2.54, 2.54, 2.7, 2.7]}, "next_atom_beyond_those_A": 3.29, "Voronoi_volume_A3": 14.7, "from_the_nearest_Co_site_A": 0.54, "Bader_charge_e": 1.18}, "emptiest_Co_site_before_it_was_emptied": {"neighbours_A": {"Si": [2.3, 2.3, 2.3, 2.3, 2.3, 2.3, 2.3, 2.3]}, "next_atom_beyond_those_A": 3.76, "Voronoi_volume_A3": 10.6}, "nearest_atom_to_that_site_now_A": 1.67, "Ti_to_that_A": 3.23, "over_the_lowest_form_eV": {"r²SCAN": 1.21}}, {"form": "D", "Ti": {"neighbours_A": {"Si": [2.44, 2.45, 2.45, 2.46, 2.52, 2.53, 2.53, 2.53, 2.69], "Co": [2.64, 2.65, 2.65, 2.67, 2.75]}, "next_atom_beyond_those_A": 4.36, "Voronoi_volume_A3": 11.2, "from_the_nearest_Co_site_A": 2.51, "Bader_charge_e": 1.25}, "antisites": ["Si on Co, 3.8 Å from the empty site"], "atoms_between_sites": ["Ti"], "element_of_the_empty_site": "Co", "emptiest_Co_site_before_it_was_emptied": {"neighbours_A": {"Si": [2.3, 2.3, 2.3, 2.3, 2.3, 2.3, 2.3, 2.3]}, "next_atom_beyond_those_A": 3.76, "Voronoi_volume_A3": 10.6}, "nearest_atom_to_that_site_now_A": 2.2, "Ti_to_that_A": 5.81, "host_atoms_well_off_their_sites": 1, "over_the_lowest_form_eV": {"r²SCAN": 1.75}}, {"form": "E", "Ti": {"neighbours_A": {"Si": [2.44, 2.44, 2.49, 2.5, 2.51, 2.52, 2.54, 2.56, 2.78], "Co": [2.58, 2.58, 2.69, 2.69, 2.78]}, "next_atom_beyond_those_A": 4.25, "Voronoi_volume_A3": 11.3, "from_the_nearest_Co_site_A": 2.52, "Bader_charge_e": 1.27}, "antisites": ["Co on Si, 2.3 Å from the empty site", "Si on Co, 3.8 Å from the empty site"], "atoms_between_sites": ["Ti"], "element_of_the_empty_site": "Co", "emptiest_Co_site_before_it_was_emptied": {"neighbours_A": {"Si": [2.3, 2.3, 2.3, 2.3, 2.3, 2.3, 2.3, 2.3]}, "next_atom_beyond_those_A": 3.76, "Voronoi_volume_A3": 10.6}, "nearest_atom_to_that_site_now_A": 0.1, "Ti_to_that_A": 2.52, "host_atoms_well_off_their_sites": 2, "over_the_lowest_form_eV": {"r²SCAN": 1.77}}], "main_hops": [{"hop": 1, "between_forms": ["C", "B"], "atoms_that_move_A": [["Ti", 2.26]], "Ti_at_the_top": {"neighbours_A": {"Si": [2.31, 2.31, 2.31, 2.32]}, "next_atom_beyond_those_A": 2.8, "Voronoi_volume_A3": 14.3, "Bader_charge_e": 1.12}, "top_over_its_two_ends_eV": {"r²SCAN": [1.12, 1.95]}, "top_over_the_lowest_form_eV": {"r²SCAN": 2.33}}, {"hop": 2, "between_forms": ["D", "E"], "atoms_that_move_A": [["Co", 2.23]], "Co_at_the_top": {"neighbours_A": {"Si": [2.23, 2.23, 2.26, 2.39, 2.77], "Co": [2.66]}, "next_atom_beyond_those_A": 3.1, "Voronoi_volume_A3": 14.9, "Bader_charge_e": -0.41, "moment_muB": 0.66}, "top_over_its_two_ends_eV": {"r²SCAN": [1.0, 0.98]}, "top_over_the_lowest_form_eV": {"r²SCAN": 2.74}}], "lowest_route_in_any_direction": {"hops_in_a_repeat": 24, "repeat_A": 3.76, "highest_hop": 2, "migration_barrier_eV": {"r²SCAN": 2.74, "PBEsol": 2.53, "RPBE": 2.28}}}], "at_the_boundary": [{"defect": "Ti in place of Co, with one Co vacancy", "searched": {"PET-MAD": {"starts": 669, "forms": 620, "paths": 509}, "r²SCAN": {"forms": 84, "paths": 40, "further_tops_looked_at": 18}}, "forms": [{"form": "A", "Ti": {"height_A": 0.73, "neighbours_A": {"Si": [2.53, 2.57, 2.59, 2.65, 2.66, 2.7, 2.74, 2.81, 3.05, 3.13], "Co": [2.54, 2.68, 2.92, 3.11, 3.26]}, "next_atom_beyond_those_A": 4.01, "Voronoi_volume_A3": 14.3, "from_the_nearest_Co_site_A": 2.42, "Bader_charge_e": 1.38}, "antisites": ["Si on Co, 2.2 Å from the empty site", "Si on Co, 2.3 Å from the empty site"], "atoms_between_sites": ["Co", "Si", "Ti"], "element_of_the_empty_site": "Si", "emptiest_Co_site_before_it_was_emptied": {"height_A": 0.45, "neighbours_A": {"Si": [2.23, 2.28, 2.3, 2.33, 2.34, 2.37], "Co": [2.64]}, "next_atom_beyond_those_A": 2.96, "Voronoi_volume_A3": 12.8}, "nearest_atom_to_that_site_now_A": 1.68, "Ti_to_that_A": 4.34, "host_atoms_well_off_their_sites": 3, "over_the_lowest_form_eV": {"r²SCAN": 0.0}}, {"form": "B", "Ti": {"height_A": 0.73, "neighbours_A": {"Si": [2.54, 2.56, 2.59, 2.65, 2.66, 2.71, 2.74, 2.8, 3.05, 3.12], "Co": [2.54, 2.68, 2.92, 3.12, 3.24]}, "next_atom_beyond_those_A": 4.03, "Voronoi_volume_A3": 14.3, "from_the_nearest_Co_site_A": 2.41, "Bader_charge_e": 1.38}, "antisites": ["Si on Co, 4.2 Å from the empty site", "Si on Co, 6.1 Å from the empty site"], "atoms_between_sites": ["Co", "Si", "Ti"], "element_of_the_empty_site": "Co", "emptiest_Co_site_before_it_was_emptied": {"height_A": 0.45, "neighbours_A": {"Si": [2.23, 2.28, 2.3, 2.33, 2.34, 2.37], "Co": [2.64]}, "next_atom_beyond_those_A": 2.96, "Voronoi_volume_A3": 12.8}, "nearest_atom_to_that_site_now_A": 1.72, "Ti_to_that_A": 4.27, "host_atoms_well_off_their_sites": 3, "over_the_lowest_form_eV": {"r²SCAN": 0.02}}, {"form": "C", "Ti": {"height_A": 0.02, "neighbours_A": {"Si": [2.51, 2.52, 2.54, 2.56, 2.58, 2.6, 2.6, 2.67, 2.68], "Co": [2.73, 2.78, 2.84, 2.84, 2.86]}, "next_atom_beyond_those_A": 4.02, "Voronoi_volume_A3": 12.7, "from_the_nearest_Co_site_A": 2.65, "Bader_charge_e": 1.34}, "antisites": ["Si on Co, 2.3 Å from the empty site"], "atoms_between_sites": ["Ti"], "element_of_the_empty_site": "Si", "emptiest_Co_site_before_it_was_emptied": {"height_A": 0.45, "neighbours_A": {"Si": [2.23, 2.28, 2.3, 2.33, 2.34, 2.37], "Co": [2.64]}, "next_atom_beyond_those_A": 2.96, "Voronoi_volume_A3": 12.8}, "nearest_atom_to_that_site_now_A": 1.87, "Ti_to_that_A": 3.07, "host_atoms_well_off_their_sites": 1, "over_the_lowest_form_eV": {"r²SCAN": 0.34}}, {"form": "D", "Ti": {"height_A": 1.56, "neighbours_A": {"Si": [2.47, 2.5, 2.51, 2.56, 2.58, 2.58, 2.64, 2.73, 2.74], "Co": [2.73, 2.81, 2.84, 2.87, 3.12]}, "next_atom_beyond_those_A": 3.89, "Voronoi_volume_A3": 12.9, "from_the_nearest_Co_site_A": 2.19, "Bader_charge_e": 1.29}, "antisites": ["Si on Co, 2.3 Å from the empty site"], "atoms_between_sites": ["Ti"], "element_of_the_empty_site": "Si", "emptiest_Co_site_before_it_was_emptied": {"height_A": 0.17, "neighbours_A": {"Si": [2.28, 2.32, 2.34, 2.49, 2.49, 2.73], "Co": [2.52, 2.56, 2.61, 2.63]}, "next_atom_beyond_those_A": 3.27, "Voronoi_volume_A3": 12.4}, "nearest_atom_to_that_site_now_A": 0.11, "Ti_to_that_A": 4.44, "host_atoms_well_off_their_sites": 1, "over_the_lowest_form_eV": {"r²SCAN": 1.09}}, {"form": "E", "Ti": {"height_A": 0.07, "neighbours_A": {"Si": [2.45, 2.5, 2.58, 2.66, 2.67, 2.88, 3.02], "Co": [2.47, 2.57, 2.59]}, "next_atom_beyond_those_A": 3.42, "Voronoi_volume_A3": 15.2, "from_the_nearest_Co_site_A": 0.16, "Bader_charge_e": 1.37}, "emptiest_Co_site_before_it_was_emptied": {"height_A": 1.21, "neighbours_A": {"Si": [2.22, 2.25, 2.26, 2.29, 2.38, 2.51, 2.53], "Co": [2.49, 2.63]}, "next_atom_beyond_those_A": 3.22, "Voronoi_volume_A3": 11.5}, "nearest_atom_to_that_site_now_A": 1.61, "Ti_to_that_A": 2.57, "over_the_lowest_form_eV": {"r²SCAN": 1.73}}, {"form": "F", "Ti": {"height_A": 0.05, "neighbours_A": {"Si": [2.45, 2.47, 2.61, 2.61, 2.73, 2.96, 2.99], "Co": [2.51, 2.57, 2.6, 2.71]}, "next_atom_beyond_those_A": 3.52, "Voronoi_volume_A3": 14.7, "from_the_nearest_Co_site_A": 0.25, "Bader_charge_e": 1.38}, "emptiest_Co_site_before_it_was_emptied": {"height_A": 1.83, "neighbours_A": {"Si": [2.3, 2.3, 2.34, 2.35, 2.35, 2.38, 2.43, 2.51]}, "next_atom_beyond_those_A": 3.22, "Voronoi_volume_A3": 11.6}, "nearest_atom_to_that_site_now_A": 2.13, "Ti_to_that_A": 4.11, "over_the_lowest_form_eV": {"r²SCAN": 2.78}}, {"form": "G", "Ti": {"height_A": 0.05, "neighbours_A": {"Si": [2.44, 2.56, 2.57, 2.71, 2.72], "Co": [2.56, 2.65, 2.7]}, "next_atom_beyond_those_A": 3.02, "Voronoi_volume_A3": 16.2, "from_the_nearest_Co_site_A": 0.25, "Bader_charge_e": 1.37}, "emptiest_Co_site_before_it_was_emptied": {"height_A": 1.97, "neighbours_A": {"Si": [2.25, 2.26, 2.28, 2.28, 2.31, 2.31, 2.33], "Co": [2.61]}, "next_atom_beyond_those_A": 3.53, "Voronoi_volume_A3": 10.9}, "nearest_atom_to_that_site_now_A": 2.19, "Ti_to_that_A": 2.38, "host_atoms_well_off_their_sites": 1, "over_the_lowest_form_eV": {"r²SCAN": 3.19}}, {"form": "H", "Ti": {"height_A": 1.66, "neighbours_A": {"Si": [2.47, 2.49, 2.52, 2.53, 2.61, 2.64, 2.7], "Co": [2.56, 2.64, 2.72, 2.76, 2.94]}, "next_atom_beyond_those_A": 3.46, "Voronoi_volume_A3": 14.3, "from_the_nearest_Co_site_A": 2.03, "Bader_charge_e": 1.34}, "emptiest_Co_site_before_it_was_emptied": {"height_A": 1.97, "neighbours_A": {"Si": [2.25, 2.26, 2.28, 2.28, 2.31, 2.31, 2.33], "Co": [2.61]}, "next_atom_beyond_those_A": 3.53, "Voronoi_volume_A3": 10.9}, "nearest_atom_to_that_site_now_A": 2.15, "Ti_to_that_A": 4.47, "over_the_lowest_form_eV": {"r²SCAN": 3.2}}], "main_hops": [{"hop": 1, "between_forms": ["H", "G"], "atoms_that_move_A": [["Co", 2.22], ["Ti", 2.2]], "Ti_at_the_top": {"height_A": 1.71, "neighbours_A": {"Si": [2.5, 2.5, 2.53, 2.56, 2.6, 2.66, 2.67], "Co": [2.52, 2.6, 2.63, 2.78, 2.93]}, "next_atom_beyond_those_A": 3.6, "Voronoi_volume_A3": 14.2, "Bader_charge_e": 1.35}, "top_over_its_two_ends_eV": {"r²SCAN": [0.98, 0.98]}, "top_over_the_lowest_form_eV": {"r²SCAN": 4.17}}, {"hop": 2, "between_forms": ["E", "F"], "atoms_that_move_A": [["Co", 3.41]], "Co_at_the_top": {"height_A": 0.93, "neighbours_A": {"Si": [2.11, 2.15, 2.19]}, "next_atom_beyond_those_A": 2.46, "Voronoi_volume_A3": 12.6, "Bader_charge_e": -0.91}, "top_over_its_two_ends_eV": {"r²SCAN": [3.11, 2.06]}, "top_over_the_lowest_form_eV": {"r²SCAN": 4.84}}, {"hop": 3, "between_forms": ["C", "D"], "atoms_that_move_A": [["Ti", 4.19]], "Ti_at_the_top": {"height_A": 0.22, "neighbours_A": {"Si": [2.33, 2.33, 2.34, 2.35]}, "next_atom_beyond_those_A": 2.66, "Voronoi_volume_A3": 15.5, "Bader_charge_e": 1.08}, "top_over_its_two_ends_eV": {"r²SCAN": [4.87, 4.13]}, "top_over_the_lowest_form_eV": {"r²SCAN": 5.22}}], "lowest_route_along_[001]": {"hops_in_a_repeat": 31, "repeat_A": {"[001]": 10.63, "[1-30]": 0.0}, "highest_hop": 2, "migration_barrier_eV": {"r²SCAN": 4.84, "PBEsol": 4.42, "RPBE": 4.11}}, "lowest_route_along_[1-30]": {"hops_in_a_repeat": 24, "repeat_A": {"[001]": 0.0, "[1-30]": 8.4}, "highest_hop": 3, "migration_barrier_eV": {"r²SCAN": 5.22, "PBEsol": 5.12, "RPBE": 4.65}}}], "result": {"in the perfect crystal": {"migration_barrier_eV": {"r²SCAN": 2.74, "PBEsol": 2.53, "RPBE": 2.28}}, "along [001]": {"migration_barrier_eV": {"r²SCAN": 4.84, "PBEsol": 4.42, "RPBE": 4.11}}, "along [1-30]": {"migration_barrier_eV": {"r²SCAN": 5.22, "PBEsol": 5.12, "RPBE": 4.65}}, "segregation_energy_eV_negative_if_bound": {"r²SCAN": -3.9, "PBEsol": -3.46, "RPBE": -3.26}, "easiest_top_over_the_lowest_state_in_the_perfect_crystal_eV": {"r²SCAN": 0.94, "PBEsol": 0.96, "RPBE": 0.85}, "easiest_direction_less_the_perfect_crystal_eV": {"r²SCAN": 2.1, "PBEsol": 1.89, "RPBE": 1.83}, "agreement": "The methods agree on the sign. In r²SCAN, PBEsol and RPBE the migration barrier is higher along the boundary. They span 0.27 eV, or 13% of the largest.", "with_the_segregation_energy_counted": {"about": "That difference plus the segregation energy is the change in the activation energy of the flux that this defect carries, while it's dilute and in equilibrium with the perfect crystal. A strongly bound one soon fills its sites, and then gains less. Another defect may carry more.", "easiest_direction_less_the_perfect_crystal_eV": {"r²SCAN": -1.8, "PBEsol": -1.57, "RPBE": -1.43}, "agreement": "The methods agree on the sign. In r²SCAN, PBEsol and RPBE that flux has a lower activation energy along the boundary. They span 0.37 eV, or 21% of the largest."}, "log10_rates": {"about": "The common logarithm of (kT/h) exp(−E/kT), per second, with that migration barrier as E. The prefactor is assumed, and entropies and correlation are left out, so it may be off by a few powers of ten. It's for a defect that is already there.", "at_100_C": {"easiest direction": {"r²SCAN": -52.5, "PBEsol": -46.8, "RPBE": -42.6, "spread": 9.9}, "perfect crystal": {"r²SCAN": -24.1, "PBEsol": -21.3, "RPBE": -17.9, "spread": 6.2}}, "at_400_C": {"easiest direction": {"r²SCAN": -23.1, "PBEsol": -19.9, "RPBE": -17.6, "spread": 5.5}, "perfect crystal": {"r²SCAN": -7.4, "PBEsol": -5.8, "RPBE": -3.9, "spread": 3.5}}}}, "structures": {"of": "Ti in place of Co, with one Co vacancy, at the boundary, relaxed in r²SCAN", "cell_A": [[10.6311, 0.0, 0.0], [0.0, 8.4046, 0.0], [0.0, 0.0, 24.8159]], "boundary_at_z_A": 12.41, "symbols": "Si Si Si Si Si Si Si Si Si Si Si Si Si Si Si Si Si Si Si Si Co Co Co Co Co Co Co Co Co Co Si Si Si Si Si Si Si Si Si Si Si Si Si Si Si Si Si Si Si Si Si Si Si Si Si Si Si Si Si Si Si Si Si Si Si Si Si Si Si Si Si Si Si Si Si Si Si Si Si Si Si Si Si Si Si Si Si Si Si Si Si Si Si Si Si Si Si Si Si Si Si Si Si Si Si Si Si Si Si Si Si Si Si Si Si Si Si Si Si Si Si Si Si Si Si Si Co Co Co Co Co Co Co Co Co Co Co Co Co Co Co Co Co Co Co Co Co Co Co Co Co Co Co Co Co Co Co Co Co Co Co Co Co Co Co Co Co Co Co Co Co Co Ti", "lowest_form_A": [[3.66, 7.07, 0.01], [0.06, 6.96, 0.96], [9.3, 2.71, 1.14], [1.3, 2.67, 1.15], [3.94, 2.69, 1.15], [6.72, 2.5, 1.17], [1.42, 0.26, 1.95], [9.24, 0.24, 1.96], [4.04, 0.05, 1.97], [6.64, 0.03, 1.98], [1.36, 8.12, 22.98], [9.35, 8.11, 22.99], [9.25, 2.19, 23.51], [1.4, 2.17, 23.52], [6.73, 2.35, 23.58], [3.94, 2.54, 23.59], [6.38, 4.64, 24.62], [8.87, 5.31, 24.75], [1.8, 5.15, 24.79], [7.25, 7.15, 24.79], [2.72, 0.79, 0.03], [8.02, 0.85, 0.06], [5.47, 6.51, 1.22], [7.83, 4.4, 1.83], [2.63, 4.32, 1.97], [8.08, 4.06, 22.85], [5.45, 6.57, 23.54], [0.08, 6.29, 23.7], [10.61, 3.74, 24.37], [4.04, 4.79, 24.64], [9.25, 6.01, 2.79], [1.36, 6.0, 2.83], [3.97, 5.98, 2.88], [6.68, 6.02, 3.01], [9.24, 3.54, 3.63], [6.61, 3.5, 3.67], [1.32, 3.53, 3.67], [3.98, 3.49, 3.68], [1.3, 1.01, 4.51], [3.98, 1.01, 4.51], [6.63, 1.0, 4.51], [9.3, 1.03, 4.53], [1.29, 6.91, 5.33], [3.98, 6.91, 5.35], [9.3, 6.91, 5.38], [6.62, 6.91, 5.38], [1.3, 4.4, 6.18], [9.27, 4.4, 6.18], [3.93, 4.38, 6.21], [6.65, 4.38, 6.23], [9.26, 1.86, 7.09], [1.3, 1.87, 7.07], [3.95, 1.86, 7.09], [6.64, 1.86, 7.09], [1.28, 7.78, 7.92], [9.28, 7.78, 7.93], [3.97, 7.78, 7.91], [6.62, 7.79, 7.94], [9.28, 5.26, 8.7], [1.26, 5.29, 8.66], [6.61, 5.26, 8.7], [3.98, 5.28, 8.66], [9.3, 2.72, 9.59], [3.94, 2.74, 9.53], [1.29, 2.73, 9.56], [6.58, 2.71, 9.6], [3.91, 0.28, 10.6], [6.62, 0.28, 10.64], [9.2, 0.28, 10.7], [1.33, 0.28, 10.6], [1.35, 6.12, 11.14], [9.23, 6.09, 11.16], [3.91, 6.1, 11.12], [6.66, 6.1, 11.16], [3.85, 3.72, 12.05], [1.39, 3.7, 12.07], [9.15, 3.58, 12.12], [5.36, 1.44, 13.38], [6.7, 3.6, 12.13], [10.81, 1.43, 13.46], [1.37, 5.69, 13.54], [9.27, 5.7, 13.52], [6.68, 5.73, 13.54], [3.99, 5.72, 13.53], [9.28, 8.04, 14.36], [1.4, 8.04, 14.39], [6.7, 8.15, 14.33], [4.0, 8.07, 14.37], [1.39, 2.43, 15.29], [9.31, 2.45, 15.3], [6.64, 2.38, 15.23], [4.03, 2.41, 15.26], [1.4, 4.85, 16.04], [3.98, 4.85, 16.04], [9.28, 4.85, 16.03], [6.68, 4.84, 16.02], [9.33, 7.38, 16.87], [6.65, 7.4, 16.87], [4.04, 7.39, 16.9], [1.35, 7.38, 16.88], [9.32, 1.5, 17.71], [6.68, 1.5, 17.72], [1.37, 1.49, 17.71], [4.0, 1.5, 17.73], [9.31, 4.03, 18.55], [1.36, 4.04, 18.57], [6.64, 4.05, 18.58], [4.01, 4.04, 18.59], [1.36, 6.56, 19.42], [9.31, 6.56, 19.4], [6.68, 6.56, 19.44], [4.0, 6.56, 19.45], [9.33, 0.67, 20.2], [1.35, 0.65, 20.23], [6.65, 0.7, 20.27], [4.03, 0.69, 20.28], [1.29, 3.14, 21.05], [9.33, 3.16, 21.08], [3.93, 3.23, 21.09], [6.71, 3.23, 21.1], [1.33, 5.74, 21.85], [6.73, 5.7, 21.88], [9.34, 5.72, 21.91], [3.97, 5.65, 22.04], [6.66, 8.31, 22.74], [4.03, 8.31, 22.78], [5.31, 1.78, 2.73], [10.6, 1.86, 2.81], [2.65, 7.74, 3.64], [8.0, 7.74, 3.68], [10.59, 5.22, 4.46], [5.3, 5.17, 4.57], [7.95, 2.69, 5.35], [2.64, 2.68, 5.36], [10.61, 0.19, 6.22], [5.3, 0.2, 6.21], [2.62, 6.12, 7.02], [7.96, 6.11, 7.05], [-0.03, 3.58, 7.88], [5.3, 3.57, 7.89], [2.61, 1.01, 8.81], [7.95, 1.02, 8.86], [-0.04, 7.01, 9.68], [5.28, 6.99, 9.66], [7.94, 4.39, 10.36], [2.6, 4.46, 10.29], [5.19, 2.07, 11.35], [10.65, 2.05, 11.4], [7.94, 7.5, 12.48], [2.68, 7.42, 12.5], [8.65, 1.53, 13.36], [2.71, 3.96, 14.16], [7.94, 3.93, 14.15], [5.34, 6.48, 15.16], [0.01, 6.45, 15.14], [7.99, 0.69, 15.92], [2.7, 0.67, 15.95], [0.03, 3.2, 16.87], [5.33, 3.19, 16.89], [2.69, 5.72, 17.71], [7.98, 5.72, 17.7], [0.02, 8.23, 18.52], [5.35, 8.24, 18.57], [7.99, 2.36, 19.4], [2.67, 2.33, 19.4], [10.63, 4.86, 20.22], [5.32, 4.87, 20.31], [8.03, 7.45, 21.14], [2.68, 7.43, 21.16], [10.63, 1.36, 21.95], [5.32, 1.62, 22.03], [2.46, 4.03, 22.76], [2.72, 1.47, 13.14]], "top_of_the_easiest_route_A": [[3.66, 7.07, 0.01], [0.06, 6.96, 0.96], [9.3, 2.71, 1.14], [1.3, 2.67, 1.15], [3.94, 2.69, 1.15], [6.72, 2.5, 1.17], [1.42, 0.26, 1.95], [9.24, 0.24, 1.96], [4.04, 0.05, 1.97], [6.64, 0.03, 1.98], [1.36, 8.12, 22.98], [9.35, 8.11, 22.99], [9.25, 2.19, 23.51], [1.4, 2.17, 23.52], [6.73, 2.35, 23.58], [3.94, 2.54, 23.59], [6.38, 4.64, 24.62], [8.87, 5.31, 24.75], [1.8, 5.15, 24.79], [7.25, 7.15, 24.79], [2.72, 0.79, 0.03], [8.02, 0.85, 0.06], [5.47, 6.51, 1.22], [7.83, 4.4, 1.83], [2.63, 4.32, 1.97], [8.08, 4.06, 22.85], [5.45, 6.57, 23.54], [0.08, 6.29, 23.7], [10.61, 3.74, 24.37], [4.04, 4.79, 24.64], [9.26, 6.0, 2.76], [1.36, 6.0, 2.8], [3.97, 5.97, 2.86], [6.69, 6.01, 2.99], [9.24, 3.54, 3.6], [6.61, 3.49, 3.64], [1.33, 3.52, 3.64], [3.99, 3.48, 3.65], [1.31, 1.0, 4.47], [4.0, 0.99, 4.47], [6.64, 0.99, 4.48], [9.3, 1.02, 4.49], [1.3, 6.88, 5.29], [3.99, 6.88, 5.31], [9.3, 6.88, 5.33], [6.65, 6.88, 5.36], [1.32, 4.37, 6.11], [9.27, 4.37, 6.12], [3.96, 4.34, 6.17], [6.66, 4.36, 6.2], [9.28, 1.85, 7.01], [1.29, 1.85, 6.96], [4.0, 1.84, 6.97], [6.67, 1.84, 7.05], [1.3, 7.73, 7.78], [9.3, 7.75, 7.84], [4.0, 7.69, 7.77], [6.66, 7.74, 7.86], [9.33, 5.26, 8.69], [1.25, 5.29, 8.62], [6.71, 5.17, 8.7], [3.93, 5.2, 8.64], [9.36, 2.7, 9.52], [3.9, 2.67, 9.37], [1.3, 2.7, 9.41], [6.67, 2.74, 9.59], [4.05, 0.18, 10.12], [6.67, 0.11, 10.37], [9.31, 0.33, 10.62], [1.31, 0.34, 10.41], [1.42, 6.24, 11.15], [9.31, 6.2, 11.15], [3.97, 6.05, 11.13], [6.73, 6.02, 11.18], [4.11, 3.72, 11.5], [1.9, 3.15, 12.65], [8.97, 3.19, 12.35], [3.64, 0.79, 12.41], [6.8, 1.18, 12.57], [10.73, 1.4, 13.4], [1.4, 5.59, 13.66], [9.41, 5.69, 13.58], [6.8, 5.85, 13.63], [4.07, 5.27, 13.68], [9.25, 8.13, 14.4], [1.44, 8.07, 14.41], [6.66, 8.17, 14.46], [4.0, 8.17, 14.54], [1.35, 2.4, 15.27], [9.28, 2.38, 15.25], [6.54, 2.44, 15.01], [3.88, 2.37, 15.44], [1.38, 4.86, 16.13], [3.99, 4.89, 16.19], [9.29, 4.87, 16.12], [6.7, 4.84, 16.12], [9.29, 7.4, 16.93], [6.63, 7.39, 16.97], [4.0, 7.38, 17.0], [1.32, 7.39, 16.97], [9.28, 1.52, 17.74], [6.64, 1.52, 17.78], [1.31, 1.49, 17.8], [4.0, 1.49, 17.82], [9.3, 4.02, 18.57], [1.33, 4.02, 18.61], [6.64, 4.04, 18.61], [4.01, 4.02, 18.65], [1.33, 6.57, 19.46], [9.29, 6.57, 19.46], [6.66, 6.57, 19.5], [3.99, 6.56, 19.51], [9.29, 0.68, 20.25], [1.34, 0.65, 20.26], [6.64, 0.7, 20.3], [4.01, 0.7, 20.33], [1.28, 3.14, 21.08], [9.33, 3.16, 21.1], [3.92, 3.23, 21.12], [6.7, 3.23, 21.13], [1.32, 5.74, 21.87], [6.72, 5.69, 21.91], [9.33, 5.72, 21.93], [3.96, 5.65, 22.06], [6.65, 8.32, 22.77], [4.03, 8.32, 22.8], [5.32, 1.78, 2.71], [10.6, 1.86, 2.79], [2.66, 7.72, 3.62], [8.0, 7.73, 3.66], [10.59, 5.2, 4.42], [5.31, 5.16, 4.54], [7.95, 2.68, 5.3], [2.66, 2.66, 5.31], [10.6, 0.16, 6.14], [5.33, 0.17, 6.16], [2.63, 6.05, 6.97], [7.99, 6.06, 7.02], [-0.03, 3.56, 7.78], [5.32, 3.54, 7.86], [2.61, 0.96, 8.63], [8.01, 1.0, 8.78], [0.0, 7.08, 9.59], [5.33, 6.84, 9.56], [8.12, 4.37, 10.43], [2.46, 4.4, 10.31], [5.21, 1.79, 11.1], [10.77, 2.09, 11.33], [0.14, 4.62, 12.05], [7.98, 7.6, 12.46], [2.85, 7.14, 12.78], [4.21, 2.68, 13.34], [8.04, 4.08, 14.36], [5.32, 6.5, 15.24], [0.03, 6.52, 15.27], [7.92, 0.69, 16.04], [2.64, 0.66, 16.12], [0.02, 3.18, 16.9], [5.32, 3.17, 16.91], [2.67, 5.71, 17.8], [7.96, 5.73, 17.79], [-0.03, 8.24, 18.6], [5.32, 8.24, 18.65], [7.97, 2.37, 19.45], [2.66, 2.34, 19.45], [10.61, 4.86, 20.25], [5.32, 4.86, 20.33], [8.02, 7.46, 21.19], [2.67, 7.43, 21.19], [10.63, 1.36, 21.97], [5.32, 1.62, 22.05], [2.46, 4.04, 22.78], [6.48, 3.63, 12.41]]}, "notes_on_the_results": {"doubts": ["For Ti in place of Co, with one Co vacancy, at the boundary: in this narrow cell it can travel through its periodic image, by a closed row of displaced atoms or by leaving a part of itself behind, which is no lone defect's route. Such forms, and the hops whose proposed paths do so, were set aside. ", "For Ti in place of Co, with one Co vacancy, at the boundary: its lowest form has an atom on another element's site, and might come apart. Such forms weren't sought systematically, so other cells may have one that was missed. In r²SCAN, at the relaxations' settings, it lies 1.27 eV under the lowest relaxed form with none, from which its barriers would be that much lower. The relaxed hops of its routes don't pass that form, so its barriers assume equilibrium between the forms, and leaving it may take more.", "For Ti in place of Co, with one Co vacancy, at the boundary: its route along [001] passes a form with an atom on another element's site, and such routes weren't sought systematically.", "For Ti in place of Co, with one Co vacancy, at the boundary: its route along [1-30] passes a form with an atom on another element's site, and such routes weren't sought systematically.", "For Ti in place of Co, with one Co vacancy, in the perfect crystal: its route in any direction passes a form with an atom on another element's site, and such routes weren't sought systematically."]}, "run_times": ["search for forms and paths on the learned potential PET-MAD, 2 runs (173 atoms): 4,402 to 13,247 s each on 16 vCPUs (AMD EPYC).", "r²SCAN relaxations of forms, paths and saddles in the DFT code, 31 runs (173 atoms): 11 to 240 s each on one H100.", "force constants on the learned potential PET-MAD, from which DFT's optimiser starts, 25 runs (173 atoms): 51 to 492 s each on 8 vCPUs (AMD EPYC, Intel Xeon).", "search for forms and paths on the learned potential PET-MAD, 29 runs (95 to 173 atoms): 8 to 4,267 s each on 8 vCPUs (AMD EPYC, Intel Xeon).", "r²SCAN single point, with a search for lower electronic states, in the DFT code, 14 runs (95 to 324 atoms): 44 to 91 s each on one H100.", "PBEsol stresses of the perfect crystal, for its lattice, in the DFT code (3 atoms): 6 s on 16 vCPUs (AMD EPYC).", "PBEsol single point, with a search for lower electronic states, in the DFT code, 4 runs (173 atoms): 21 to 35 s each on one H100.", "RPBE stresses of the perfect crystal, for its lattice, in the DFT code (3 atoms): 6 s on 16 vCPUs (AMD EPYC).", "RPBE single point, with a search for lower electronic states, in the DFT code, 4 runs (173 atoms): 24 to 26 s each on one H100.", "r²SCAN single point, with a search for lower electronic states, in the DFT code (174 atoms): 42 s on one H200.", "PBEsol single point, with a search for lower electronic states, in the DFT code (174 atoms): 25 s on one H200.", "RPBE single point, with a search for lower electronic states, in the DFT code (174 atoms): 19 s on one H200.", "r²SCAN relaxations of forms, paths and saddles in the DFT code, 17 runs (95 atoms): 87 to 1,508 s each on 8 vCPUs (AMD EPYC 9755).", "r²SCAN single point, with a search for lower electronic states, in the DFT code, 8 runs (95 to 96 atoms): 340 to 779 s each on 8 vCPUs (AMD EPYC, AMD EPYC 9755).", "r²SCAN single point, with a search for lower electronic states, in the DFT code, in which at least one calculation stopped for want of memory (95 atoms): 816 s on 8 vCPUs (AMD EPYC 9755).", "PBEsol single point, with a search for lower electronic states, in the DFT code, 3 runs (95 to 96 atoms): 149 to 276 s each on 8 vCPUs (AMD EPYC, AMD EPYC 9755).", "RPBE single point, with a search for lower electronic states, in the DFT code, 3 runs (95 to 96 atoms): 137 to 314 s each on 8 vCPUs (AMD EPYC, AMD EPYC 9755).", "r²SCAN relaxation (95 atoms): 110 s on 8 vCPUs (AMD EPYC 9755).", "r²SCAN relaxation (323 atoms): 22 s on one H100."]}